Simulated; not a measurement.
{"formula": "Y2Ti2O7", "space_group": "Fd-3m", "property": "quasiparticle band gap", "method": {"name": "G₀W₀ from r²SCAN with the DFT code's correction for the incomplete basis, without phonons or spin–orbit coupling, but for the values that name the coupling", "program": "The DFT code, with the basis correction from", "known_error": "In our tests on 28 compounds of Ti, V or Cr, G₀W₀ from r²SCAN with the basis correction and the self-energy's diagonal alone missed 9 measured band gaps by 0.3 eV on average (by 6% in the median) and by 0.9 at worst, and was too wide in 7 and too narrow in 2. It lay from 0.27 eV below to 2.61 eV above the 19 measured optical gaps, which excitons can lower, and differed from them by 32% in the median. Spin–orbit coupling was included in 24 of those tests."}, "notes": ["For the gap with spin–orbit coupling, each band edge is moved as the coupling moves it in r²SCAN.", "Excitons absorb light below this gap: by some tens of meV in a covalent semiconductor, by up to several tenths of an eV in an oxide, and by 1 to 4 eV where molecular ions or separate groups, such as NO₂⁻ or VO₄³⁻, hold them.", "The remaining notes are on the crystal's structure and ground state.", "A real form can lie above another if it is made at high pressure or temperature. DFT can also misrank two forms, as r²SCAN puts rutile above anatase, and hcp Co above bcc."], "caution": "Some of these results are doubtful; see the notes after them.", "structure": {"origin_choice": 2, "cell": {"a": 10.095}, "sites": [["Y", "16c", 0, 0, 0], ["Ti", "16d", 0.5, 0.5, 0.5], ["O", "8a", 0.125, 0.125, 0.125], ["O", "48f", 0.4204, 0.125, 0.125]], "relaxed_in": "r²SCAN", "starting_structure": "a measured one from the Crystallography Open Database"}, "values": {"band_gap_eV": 4.59, "gap_type": "indirect, but nearly direct", "valence_top_at": "X", "conduction_bottom_at": "Γ", "least_direct_gap_eV": 4.63, "least_direct_gap_at": "Γ", "numerical_error_eV": 0.25, "quasiparticle_weight_at_valence_top": 0.74, "quasiparticle_weight_at_conduction_bottom": 0.74, "gap_between_the_same_states_in_r²SCAN_eV": 3.28, "gap_between_the_same_states_with_bare_exchange_eV": null, "band_gap_with_spin_orbit_eV": 4.59, "least_direct_gap_with_spin_orbit_eV": 4.61}, "ground_state": {"method": "r²SCAN", "program": "dft", "energy_above_hull_meV_per_atom": 9, "band_gap_eV": 3.28, "magnetic_order": "none"}, "notes_on_the_results": {"notes": ["Other k-points, in another valley or along a flat band, lie so near an edge in energy that whether the gap is direct is too close to tell.", "On 27 k-points, with the screening and the empty bands cut off at 100 eV, G₀W₀'s gap is an unconverged 4.68 eV between the final edge states. Extrapolating the mesh, from 8 and 27 points, changes that by +0.02 eV. The DFT code's own correction for the incomplete basis, taken from two further runs on that finer mesh, one without it and one with it and with the program's own choice of bands and screening cutoff, changes it by −0.11 eV. An edge lies between the mesh's points, where the correction is interpolated. The numerical error is about ±0.25 eV, mostly from the basis. The basis's share of that error isn't measured for this crystal, but is taken as 40% of the correction, and at least 0.25 eV.", "An edge lies at a k-point that only the coarser mesh has, so the gap with bare exchange isn't given.", "The compact d levels of Ti converge very slowly with the basis in GW, so where they form a band edge, the gap rests on the DFT code's correction for that basis, and may be off by a few tenths of an eV. Its accuracy isn't established for Ti, where the error may be larger.", "Spin–orbit coupling changes r²SCAN's gap by under 0.02 eV.", "As is usual, this G₀W₀ takes only the self-energy's diagonal, and linearises the quasiparticle equation. The weights Z are from the runs without the basis correction.", "The DFT code gives the quasiparticle levels and their correction for the basis, and our own scripts extrapolate them in k-points and interpolate them onto a denser mesh of k-points.", "The remaining notes are on the crystal's structure and ground state.", "The crystal lies 9 meV per atom above another structure of this formula, one built by analogy with a form of Nd₂Ti₂O₇, in space group P2_1."]}, "run_times": {"this_property": ["G₀W₀@r²SCAN quasiparticle energies with their ground state, 2 runs (22 atoms, 672 bands, 100 eV screening cutoff): 2.9 min (2×2×2 k-mesh) and 7.1 min (3×3×3 k-mesh) on 4 vCPUs (AMD EPYC).", "r²SCAN single point with band energies (22 atoms, 4×4×4 k-mesh, bands at 3 k-points): 8 s on 4 vCPUs (AMD EPYC).", "G₀W₀@r²SCAN quasiparticle energies without the basis correction, with their ground state (22 atoms, 3×3×3 k-mesh, 672 bands, 100 eV screening cutoff): 43 s on 4 vCPUs (Intel Xeon).", "G₀W₀@r²SCAN quasiparticle energies with the basis correction, with their ground state (22 atoms, 3×3×3 k-mesh, 502 bands, 100 eV screening cutoff): 49 s on 4 vCPUs (Intel Xeon).", "r²SCAN+SOC single point with band energies (22 atoms, 4×4×4 k-mesh, with a search for the band edges): 62 s on 16 vCPUs (AMD EPYC).", "Together these used 63 vCPU-minutes."]}}